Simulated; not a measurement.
{"formula": "Ni2NbAl", "space_group": "Fm-3m", "property": "optical response and colour of a metal", "method": {"name": "r²SCAN", "program": "dft", "known_error": "In our tests on 21 metals, its reflectance near 633 nm missed the measured one by 4 percentage points in the median, but by 19 to 28 in copper, TiN and AuAl₂, and in an earlier test by 38 in VN."}, "notes": ["The spectrum is that of independent particles, without local fields or spin–orbit coupling. The free electrons' damping isn't calculated, but taken as 0.1 eV. The transitions between bands are smeared by 0.1 eV, and their lifetimes, which would smooth peaks and dips, are left out.", "A reflectance is a flat surface's at normal incidence, and the colour is that of its mirror reflection in daylight. They and ε are means over polarisations. The film is free-standing and has that mean ε, and the sunlight is AM1.5G. The sphere is far smaller than the wavelength, and a value for a range is a mean over photon energy.", "The lowest plasmon is taken as the first energy at which ε₁ rises through zero with an ε₂ under 2, or under 5 if that zero is sharp. The strongest peak of energy loss can lie far higher. Over 8 eV ε₁ often grazes zero, so the plasmon can be many eV wide, and another zero could have counted. Its energy hasn't been tested against measurement.", "The remaining notes are on the crystal's structure and ground state.", "A real form can lie above another if it is made at high pressure or temperature. DFT can also misrank two forms, as r²SCAN puts rutile above anatase, and hcp Co above bcc."], "values": {"unscreened_plasma_energy_of_free_electrons_eV": 3.89, "lowest_plasmon_eV": 16.3, "interband_onset_eV": null, "reflectance_percent": {"450 nm": 50, "550 nm": 47, "633 nm": 44, "650 nm": 46}, "permittivity_at_633_nm": {"ε1": 9.5, "ε2": 16}, "interband_ε2": {"0.5 eV": 40, "0.75 eV": 39, "1 eV": 29, "1.25 eV": 20, "1.5 eV": 14, "2 eV": 15, "3 eV": 23, "5 eV": 6.8}, "colour_CIELAB": {"L*": 74, "a*": 1, "b*": -3, "C*": 3}, "sunlight_absorbed_by_an_opaque_piece_percent": 48, "daylight_through_a_10_nm_film_percent": 24, "absorption_of_a_small_sphere_in_water_um2_per_um3": {"400 to 700 nm": 8.7, "700 to 1350 nm": 6.1}, "mean_interband_ε2_from_800_to_2500_nm": 28}, "structure": {"cell": {"a": 5.948}, "sites": [["Ni", "8c", 0.25, 0.25, 0.25], ["Nb", "4a", 0, 0, 0], ["Al", "4b", 0.5, 0.5, 0.5]], "relaxed_in": "r²SCAN", "starting_structure": "a calculated one from the Materials Project"}, "ground_state": {"method": "r²SCAN", "program": "dft", "energy_above_hull_meV_per_atom": 19, "magnetic_order": "none"}, "notes_on_the_results": {"notes": ["The mean ε₁ first rises through zero at 1.30 eV, but with an ε₂ of 19 that is too damped to count as a plasmon. The lowest zero that is sharp, or has little loss, is the plasmon at 16.30 eV.", "Up to 8 eV, the mean ε₂ of the transitions between bands has local peaks of 40 at 0.6 eV, 25 at 3.2 eV and 7.2 at 6.5 eV. It is already over 1 at 0.3 eV, the lowest energy that is looked at, so no onset is given. A clear window, in which it stays under 1 just above the plasmon, is looked for only where the plasmon lies under 5 eV.", "Between 0.5 and 5 eV, a small sphere of it in water absorbs with its most prominent peak at 1.40 eV, where its cross-section for each volume is 8.1 μm² per μm³ and ε is 3.1 + 16i. By 5 eV that cross-section has risen further, to 77. The sphere's plasmon needs ε₁ near −3.5 and a small ε₂.", "The remaining notes are on the crystal's structure and ground state.", "The crystal lies 19 meV per atom above another structure of this formula, one from Alexandria in space group P6_3/mmc."]}, "run_times": {"this_property": ["r²SCAN single point with independent-particle optics (4 atoms, 10×10×10 k-mesh, 33 empty bands): 47 s on 4 vCPUs (AMD EPYC)."]}}